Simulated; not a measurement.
{"formula": "Ti4Nb4Rh", "space_group": "I4/mmm", "property": "Bader charges", "method": {"name": "r²SCAN, with Bader's analysis of the density", "program": "our DFT code", "known_error": "In our tests on over 100 crystals, our DFT code's and VASP's mean charges of an element differed by 0.01 e in the median, and by about 0.3 e at most, in perchlorates, where our DFT code's match a calculation with all the electrons."}, "notes": ["A Bader charge is not an oxidation state: in a salt it's usually smaller, and in an alloy it also counts how the atoms share the space.", "Our own script averages the atoms' charges, and gives any maximum of the density on a bond between two like atoms of a non-metal or metalloid to those atoms.", "Electrons between the atoms, as in an electride, count as an atom's unless the density has a maximum there."], "values": {"mean_charges_e": {"Ti": 0.9, "Nb": -0.43, "Rh": -1.86}, "mean_basin_volumes_Å3": {"Ti": 12.3, "Nb": 19.9, "Rh": 22.6}}, "structure": {"cell": {"a": 9.726, "c": 3.203}, "sites": [["Ti", "8h", 0.3412, 0.3412, 0], ["Nb", "8i", 0.3337, 0, 0], ["Rh", "2a", 0, 0, 0]], "relaxed_in": "r²SCAN", "starting_structure": "a calculated one from the Alexandria database"}, "ground_state": {"method": "r²SCAN", "program": "our DFT code", "energy_above_hull_meV_per_atom": 40, "magnetic_order": "none"}, "run_times": {"this_property": ["Our DFT code, r²SCAN single point with Bader charges (9 atoms, 648 k-points): 30 s on 4 vCPUs (AMD EPYC)."]}}